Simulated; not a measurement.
{"formula": "La3Mn2Sb3O14", "space_group": "R-3m", "property": "phonon spectrum", "method": {"name": "harmonic phonons by finite displacements in r²SCAN+U", "program": "Our DFT code for the forces and phonopy 4.13 for the interpolation, with our own scripts for the force constants and sums", "known_error": "In our tests of r²SCAN, 11 of 136 crystals with a measured structure had an imaginary mode, and in 7 crystals whose lowest mode was at 20i to 73i cm⁻¹, VASP's lay within 9 cm⁻¹ of it."}, "notes": ["The force constants are from frozen waves at 4 distinct wavevectors, on a superlattice that is at least 14 Å across.", "The LO–TO splitting is from Born charges and ε∞ found by perturbation theory in our DFT code with PBEsol+U, on the crystal as relaxed in PBEsol+U, with a U of 3.9 eV on Mn, so the longitudinal modes and the highest frequency are less sure than the rest.", "The zone's boundary is listed only where a wave doubles the cell.", "The forces are those of its calculated ferrimagnetic order at 0 K.", "The dispersion's lines are in the reciprocal axes of the conventional cell, and run from Γ up to the wave that doubles the primitive cell. A point with * is interpolated, which is least sure for the lowest branches, and can make a real mode imaginary. At ζ = 0 the longitudinal modes have their shift for that direction.", "A negative frequency is an imaginary one.", "Wavevectors q are in the reciprocal axes of the conventional cell.", "The values leave out spin–orbit coupling.", "The remaining notes are on the crystal's structure and ground state.", "In our tests on oxides of divalent Mn or Ni, the gap in r²SCAN with a U was mostly too narrow, by up to 1.8 eV.", "r²SCAN+U can choose the wrong magnetic order, or give one to a crystal that really has none."], "caution": "Some of these results are doubtful; see the notes after them.", "values": {"has_imaginary_modes": true, "most_imaginary_frequency_cm-1": -78, "most_imaginary_at": "Γ", "highest_frequency_cm-1": 754, "optical_frequencies_at_gamma_cm-1": [-78, -78, 77, 98, 98, 112, 112, 119, 134, 134, 157, 163, 163, 168, 188, 195, 195, 195, 195, 230, 230, 253, 264, 277, 285, 285, 293, 293, 298, 300, 302, 302, 311, 334, 334, 335, 335, 358, 358, 374, 377, 377, 391, 413, 413, 443, 462, 483, 483, 483, 504, 559, 559, 562, 622, 622, 625, 671, 671, 682, 689, 741, 741], "frequencies_at_zone_boundary_cm-1": {"q = (1/2, 0, 1/2)": [-73, -30, 76, 77, 79, 83, 113, 119, 125, 131, 137, 139, 149, 153, 163, 165, 166, 174, 177, 201, 202, 211, 212, 228, 241, 243, 261, 263, 265, 287, 295, 297, 307, 314, 315, 324, 333, 346, 347, 357, 371, 373, 376, 376, 384, 387, 397, 440, 453, 471, 484, 496, 502, 513, 549, 578, 589, 614, 619, 659, 660, 668, 677, 718, 748, 748], "q = (0, 0, 3/2)": [-65, -65, 83, 83, 90, 91, 91, 114, 114, 136, 136, 138, 147, 162, 178, 178, 182, 182, 183, 196, 196, 213, 213, 213, 223, 232, 259, 259, 275, 298, 302, 307, 307, 314, 316, 316, 319, 319, 335, 335, 362, 362, 372, 372, 384, 412, 412, 437, 442, 466, 493, 495, 495, 530, 562, 587, 587, 612, 612, 660, 660, 664, 682, 737, 744, 744], "q = (0, 1/2, 1)": [-59, -48, 83, 85, 92, 108, 111, 112, 126, 130, 140, 148, 148, 153, 162, 166, 169, 181, 197, 197, 199, 200, 222, 226, 242, 244, 244, 245, 252, 281, 293, 304, 307, 316, 319, 332, 334, 335, 341, 351, 353, 363, 381, 384, 387, 390, 398, 440, 453, 468, 480, 488, 512, 521, 559, 583, 589, 594, 621, 640, 667, 673, 699, 715, 743, 751]}, "dispersion_cm-1": {"(ζ, 0, 0)": {"ζ = 0": [-78, -61, 0, 0, 0, 77, 97, 98, 112, 115, 119, 134, 137, 157, 163, 164, 167, 188, 195, 195, 195, 200, 230, 231, 253, 264, 277, 285, 286, 293, 293, 298, 300, 302, 311, 334, 334, 334, 335, 357, 358, 374, 377, 377, 391, 401, 413, 443, 462, 483, 483, 483, 487, 504, 559, 559, 563, 622, 625, 658, 671, 682, 689, 699, 741, 741], "ζ = 3/4*": [-69, -46, 72, 82, 88, 100, 109, 114, 122, 129, 133, 136, 142, 147, 164, 164, 183, 185, 191, 196, 201, 206, 207, 231, 232, 244, 258, 266, 266, 283, 295, 303, 307, 310, 319, 324, 327, 335, 343, 349, 360, 363, 368, 371, 386, 404, 407, 434, 452, 467, 488, 489, 504, 521, 564, 574, 590, 603, 621, 641, 664, 675, 701, 716, 745, 746], "ζ = 3/2": [-59, -48, 83, 85, 92, 108, 111, 112, 126, 130, 140, 148, 148, 153, 162, 166, 169, 181, 197, 197, 199, 200, 222, 226, 242, 244, 244, 245, 252, 281, 293, 304, 307, 316, 319, 332, 334, 335, 341, 351, 353, 363, 381, 384, 387, 390, 398, 440, 453, 468, 480, 488, 512, 521, 559, 583, 589, 594, 621, 640, 667, 673, 699, 715, 743, 751]}, "(ζ, ζ, 0)": {"ζ = 0": [-78, -61, 0, 0, 0, 77, 97, 98, 112, 115, 119, 134, 137, 157, 163, 164, 167, 188, 195, 195, 195, 200, 230, 231, 253, 264, 277, 285, 286, 293, 293, 298, 300, 302, 311, 334, 334, 334, 335, 357, 358, 374, 377, 377, 391, 401, 413, 443, 462, 483, 483, 483, 487, 504, 559, 559, 563, 622, 625, 658, 671, 682, 689, 699, 741, 741], "ζ = 1/3*": [-61, -47, 80, 94, 99, 105, 107, 115, 122, 125, 133, 140, 141, 157, 163, 166, 174, 178, 189, 195, 197, 213, 221, 224, 234, 234, 247, 265, 276, 277, 286, 293, 316, 317, 322, 326, 330, 334, 346, 348, 368, 372, 378, 383, 384, 387, 396, 440, 454, 469, 482, 491, 511, 513, 558, 572, 589, 618, 637, 639, 642, 672, 688, 731, 733, 754], "ζ = 1/2": [-59, -48, 83, 85, 92, 108, 111, 112, 126, 130, 140, 148, 148, 153, 162, 166, 169, 181, 197, 197, 199, 200, 222, 226, 242, 244, 244, 245, 252, 281, 293, 304, 307, 316, 319, 332, 334, 335, 341, 351, 353, 363, 381, 384, 387, 390, 398, 440, 453, 468, 480, 488, 512, 521, 559, 583, 589, 594, 621, 640, 667, 673, 699, 715, 743, 751]}, "(0, 0, ζ)": {"ζ = 0": [-78, -78, 0, 0, 0, 77, 97, 97, 112, 112, 122, 134, 134, 157, 163, 163, 168, 195, 195, 195, 195, 230, 230, 233, 253, 266, 282, 285, 285, 293, 293, 298, 300, 302, 302, 311, 334, 334, 335, 335, 358, 358, 374, 377, 377, 413, 413, 427, 450, 483, 483, 483, 493, 504, 559, 559, 563, 622, 622, 671, 671, 682, 689, 706, 741, 741], "ζ = 3/4*": [-72, -72, 49, 49, 83, 91, 103, 103, 110, 110, 134, 134, 134, 153, 171, 171, 183, 190, 190, 193, 193, 223, 226, 226, 230, 260, 268, 268, 278, 299, 300, 303, 303, 310, 310, 313, 323, 323, 337, 337, 360, 360, 374, 374, 379, 411, 411, 429, 453, 468, 491, 491, 494, 520, 562, 571, 571, 619, 619, 666, 666, 673, 682, 725, 742, 742], "ζ = 3/2": [-65, -65, 83, 83, 90, 91, 91, 114, 114, 136, 136, 138, 147, 162, 178, 178, 182, 182, 183, 196, 196, 213, 213, 213, 223, 232, 259, 259, 275, 298, 302, 307, 307, 314, 316, 316, 319, 319, 335, 335, 362, 362, 372, 372, 384, 412, 412, 437, 442, 466, 493, 495, 495, 530, 562, 587, 587, 612, 612, 660, 660, 664, 682, 737, 744, 744]}}, "density_of_states": {"bin_width_cm-1": 40, "percent_of_modes": [0, 2, 8, 9, 9, 7, 6, 9, 8, 9, 2, 4, 6, 1, 4, 3, 5, 2, 4], "percent_imaginary": 3.0}, "mean_frequency_cm-1": null, "zero_point_energy_meV_per_atom": null, "vibrational_entropy_J_per_K_mol_atoms": null, "isochoric_heat_capacity_J_per_K_mol_atoms": null}, "structure": {"cell": {"a": 7.566, "c": 17.813}, "sites": [["La", "9d", 0.5, 0, 0.5], ["Mn", "3a", 0, 0, 0], ["Mn", "3b", 0, 0, 0.5], ["Sb", "9e", 0.5, 0, 0], ["O", "6c", 0, 0, 0.1131], ["O", "18h", 0.1312, 0.8688, 0.6852], ["O", "18h", 0.1472, 0.8528, 0.4415]], "relaxed_in": "r²SCAN+U (U = 1.7 eV on Mn)", "starting_structure": "a calculated one from the Materials Project"}, "ground_state": {"method": "r²SCAN+U", "program": "our DFT code", "energy_above_hull_meV_per_atom": 0, "magnetic_order": "ferrimagnetic", "kind_of_order_is_decided_in_this_method": false}, "notes_on_the_results": {"notes": ["There are imaginary modes at 4 of the 4 wavevectors that were calculated. The lowest calculated mode is 78i cm⁻¹ at Γ. It has 78% of its kinetic energy on Mn, and moves the atoms mostly perpendicular to c. Mn moves furthest. So the crystal would distort at 0 K, unless zero-point motion prevents it. Heat can make such a structure stable, which harmonic phonons can't show.", "The optical frequencies at Γ are without the shift of the longitudinal modes, which takes none above the highest.", "The sums over the modes don't count as values, since they need every mode to be real. With every imaginary mode, which is 3.0% of all, taken as a real one of the same size, the sums over the zone give a mean frequency of 334 cm⁻¹, a zero-point energy of 62.1 meV per atom, and at 298 K an entropy of 21.0 and a heat capacity of 19.6 J/(K·mol of atoms). The lowest gap in the spectrum runs from 413 to 427 cm⁻¹.", "The remaining notes are on the crystal's structure and ground state.", "The magnetic order is undecided, since the lowest states are too close to rank with confidence."]}, "run_times": {"this_property": ["Our DFT code, r²SCAN+U single point, 71 runs (spin-polarised): from 15 s (22 atoms, 96 k-points) to 1.8 min (44 atoms, 48 k-points) on 16 vCPUs (AMD EPYC), summing to 79 min.", "Our DFT code, PBEsol+U single point, 2 runs (22 atoms, spin-polarised): 12 s (3×3×3 k-mesh) and 23 s (5×5×5 k-mesh) on 4 vCPUs (AMD EPYC).", "Our DFT code, PBEsol+U relaxation (22 atoms, 3×3×3 k-mesh, spin-polarised, 6 steps): 19 s on 4 vCPUs (AMD EPYC).", "Our DFT code, PBEsol+U single point with band energies (22 atoms, 5×5×5 k-mesh, bands at 33 k-points, spin-polarised): 16 s on 16 vCPUs (AMD EPYC).", "Our DFT code, PBEsol+U single point with band energies (22 atoms, 5×5×5 k-mesh, bands at 4 k-points, spin-polarised): 23 s on 4 vCPUs (AMD EPYC).", "Our DFT code, PBEsol+U DFPT permittivity and Born charges with their ground state (22 atoms, 80 k-points, 96-point k-mesh for the field's response in a reduced basis, spin-polarised): 3.8 min on 16 vCPUs (AMD EPYC).", "phonopy, phonon spectrum and thermal properties from given force constants (22 atoms): 11 s on 4 vCPUs (Intel Xeon).", "phonopy, phonon density of states from given force constants (22 atoms): 4 s on 4 vCPUs (Intel Xeon).", "phonopy, phonon dispersion from given force constants (22 atoms): 4 s on 4 vCPUs (Intel Xeon).", "Together these used 22 vCPU-hours."]}}